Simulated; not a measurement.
{"step": "Cu(dmap)2* → Cu(CH3N(CH3)CH2C(CH3)O)(dmap)* + H*", "abbreviations": {"dmap": "1-dimethylamino-2-propoxide, C5H12NO"}, "face": "η₂-CuAl(001)", "about": "Part of a network of reactions for the thermal atomic layer deposition of CuAl on itself. The slab was cut from the crystal at rev-vdW-DF2's lattice (a = 12.064, b = 4.085, c = 6.914 Å), and is 11.3 Å thick, with its lowest 70% of atoms held and Al and Cu outermost. That cell is monoclinic, with β = 124.9°. In rev-vdW-DF2 it had the lowest surface energy of 43 endings of 6 low-index faces that aren't polar, each in its smallest cell, at chemical potentials midway between those of the film's equilibria with its two neighbouring solids. In rev-vdW-DF2's tests of this slab with Cl, CO and an adatom, a finer k-mesh than the energies' moved an energy of adsorption by up to 0.02 eV (1.6%), a wider cell (where the site was the same) by 0.01 eV (1.1%), and more held layers by 0.05 eV (3.6%), where the percentages are of those energies' mean size. The film is taken to be this form of the crystal, though it may grow in another, or be amorphous.", "method": "Plane-wave PAW DFT in our DFT code. rev-vdW-DF2 made the structures and vibrations, from starts that learned potentials proposed, and r²SCAN+rVV10, optB88-vdW and RPBE are single points on those structures. optB88-vdW is close kin to rev-vdW-DF2, so their agreement shows little, and RPBE has no dispersion, so it binds large fragments too weakly. A star marks what is adsorbed. Each fragment is alone in its cell on a clean face, where a film that grows is crowded and rough. Energies are electronic, with no zero-point energy unless they say so. The slab is Al72Cu66, with its lowest 96 atoms held, in a cell of 1.48 nm² by 30 Å, with a dipole correction. Its k-mesh is 2×2 shifted for structures and 3×3 shifted for energies, which are extrapolated from a Gaussian smearing of 0.2 eV. Each energy had a search for lower electronic states. rev-vdW-DF2's also tested for a magnet, and the other methods have spin only where it found one. Wavenumbers are with the slab held still, so by the reduced mass the stretch of a bond to one of its atoms is too low, by up to about half where that atom is much the lighter. Reactants and products are each at their lowest found, and apart, from runs that aren't among those timed here. For a metal complex that any cycle doses, a whole silane, H2, O2, O3 and N2O, that is only among the forms in which it lands from the gas. Free molecules and solids were relaxed in rev-vdW-DF2 too, in cells and meshes of their own, and each method has one cutoff for them and the slab. Atoms count as bonded within 1.22 times the sum of their covalent radii plus 0.1 Å, and hollows of different stacking aren't told apart.", "search": "The learned potential PET-MAD began 18 scans and 40 guesses with the bonds half made, and refined the lowest, which it also tried at 24 other places. Another learned potential climbed from 32 copies of the lowest tops. DFT tried 4 of the lowest paths, and a lower one may exist. Moves between sites and conformers are taken to be faster than the step. One calculator jumped between all these structures, which is the likely cause of any warning on its trajectory's energy.", "known_errors": ["Against 15 barriers of small molecules on Ru, Rh, Ir and NiAl, derived from measurements (three are those of functionals that match molecular beams, one of them RPBE), the mean absolute error was 0.41 eV (46% of the mean size) in rev-vdW-DF2, 0.50 (55%) in r²SCAN+rVV10, 0.35 (39%) in optB88-vdW and 0.16 (18%) in RPBE. On average rev-vdW-DF2 put the 7 from the gas 0.56 eV (77%) too low, the 5 splittings on the surface 0.29 eV (31%) too low and the 3 recombinations 0.28 eV (22%) too high. In rev-vdW-DF2, 29 differences between them of over 0.2 eV (0.87 on average) were 58% off, and 86% had the right sign. So rev-vdW-DF2 missed our pass mark (0.2 eV and 25%, with differences under 50% off and 85% right in sign). RPBE met it. Trends between faces are barely tested. No measured case had a halogen, a precursor or a large ligand, or was on Mo or a silicide.", "In all 26 whole reactions that were checked against tabulated enthalpies (of metal halides, carbonyls and RuO₄), all four methods put the way from the gaseous precursor to the film too far uphill, by a mean 1.6 to 1.9 eV a molecule (47% to 57% of the mean size). Their spread doesn't show this error, and how it's shared among the steps is unknown.", "A random 162 steps were searched again on PET-MAD alone, about three times as hard and from another seed. In rev-vdW-DF2 its top was over 0.1 eV lower (about 14% of a typical barrier) in 24, and that much higher in 11. Only 10 of the lower ones were converged saddles that lead to the products, and those were at most 0.5 eV lower.", "As a test of the program alone, VASP made r²SCAN+rVV10 single points on the same structures for 1099 steps of smaller fragments without spin. Its barriers differed from our DFT code's by a mean 0.004 eV (0.6% of their mean size), and by at most 0.03."], "outcome": "The top is a saddle that was converged on DFT's forces, with a negative curvature along its mode. DFT relaxations from its two sides gave the structures before and after it. Those could stop at 0.05 eV/Å, so either may be a shelf and no true minimum.", "top_above_the_reactants_eV": {"rev-vdW-DF2": 1.88, "r²SCAN+rVV10": 2.11, "optB88-vdW": 1.87, "RPBE": 1.62, "range": "0.49 eV, 26% of their mean size (0.24 eV without RPBE)"}, "top_above_the_free_molecule_eV": {"rev-vdW-DF2": -3.13, "r²SCAN+rVV10": -3.12, "optB88-vdW": -3.43, "RPBE": -1.1, "range": "2.33 eV, 86% of their mean size (0.31 eV without RPBE)", "signs": "agree"}, "reaction_energy_eV": {"rev-vdW-DF2": 0.67, "r²SCAN+rVV10": 0.83, "optB88-vdW": 0.63, "RPBE": 0.85, "range": "0.22 eV, 30% of their mean size (0.20 eV without RPBE)", "signs": "agree"}, "rates": {"about": "By transition-state theory, at kT/h over the highest in free energy of the top and the two sides, with no tunnelling, diffusion or count of equivalent paths. Where two fragments meet, a constant is per site, and is to be multiplied by both coverages. The adsorbate's atoms vibrate harmonically on a rigid slab, with imaginary modes and those under 50 cm⁻¹ raised to that, which understates the entropy of what is loosely bound.", "°C": [200, 300, 400], "forward": {"rev-vdW-DF2_zero_point_change_to_the_top_eV": -0.26, "rev-vdW-DF2_prefactor_over_the_top_at_300_°C_per_s": "9.9e+13", "log10_rate_constant_per_s": {"rev-vdW-DF2": [-3.3, -0.2, 2.0], "r²SCAN+rVV10": [-5.8, -2.2, 0.3], "optB88-vdW": [-3.2, -0.1, 2.1], "RPBE": [-0.6, 2.0, 3.9], "range": [5.2, 4.2, 3.6], "range_without_RPBE": [2.6, 2.1, 1.8]}}, "backward": {"rev-vdW-DF2_zero_point_change_to_the_top_eV": -0.08, "rev-vdW-DF2_prefactor_over_the_top_at_300_°C_per_s": "2.4e+14", "log10_rate_constant_per_s": {"rev-vdW-DF2": [2.3, 4.4, 6.0], "r²SCAN+rVV10": [1.5, 3.8, 5.4], "optB88-vdW": [2.0, 4.2, 5.8], "RPBE": [6.9, 8.3, 9.2], "range": [5.4, 4.5, 3.8], "range_without_RPBE": [0.8, 0.6, 0.6]}}, "from_the_gas": {"about": "Of an ideal gas that is trapped at every collision, and then either leaves or takes this step, on 15 sites a nm².", "collisions_per_site_and_s_at_10_Pa": [4900.0, 4500.0, 4100.0], "log10_chance_per_collision": {"rev-vdW-DF2": [0.0, 0.0, 0.0], "r²SCAN+rVV10": [0.0, 0.0, 0.0], "optB88-vdW": [0.0, 0.0, 0.0], "RPBE": [0.0, 0.0, 0.0], "range": [0.0, 0.0, 0.0], "range_without_RPBE": [0.0, 0.0, 0.0]}}}, "in_rev-vdW-DF2": {"apart": {"Cu(dmap)2*": "Cu to 3 Al and 2 Cu; O to 1 Al (×2); N to 1 Al", "Cu(CH3N(CH3)CH2C(CH3)O)(dmap)*": "Cu to 3 Al and 2 Cu; O to 1 Al (×2); N to 1 Al; C to 1 Al and 1 Cu", "H*": "H to 1 Al"}, "along_the_path": {"before": {"eV_against_the_top_on_the_structures_mesh": -1.62, "parting_C6–H7_Å": 1.11, "bonded": "Cu to 3 Al and 2 Cu; O to 1 Al (×2)"}, "top": {"eV_against_the_top_on_the_structures_mesh": 0.0, "parting_C6–H7_Å": 2.09, "bonded": "Cu to 2 Al and 2 Cu; H to 1 Al; O to 1 Al (×2)"}, "after": {"eV_against_the_top_on_the_structures_mesh": -0.22, "parting_C6–H7_Å": 3.57, "bonded": "Cu to 2 Al and 2 Cu; H to 1 Al; O to 1 Al (×2)"}}, "at_the_top": {"bonds_to_the_slab_Å": {"Cu1–Al(s)": [2.42, 2.71], "Cu1–Cu(s)": [2.45, 2.68], "H7–Al(s)": [1.73], "O8–Al(s)": [1.88], "O27–Al(s)": [1.79]}, "own_bonds_Å": {"C2–C6": 1.48, "Cu1–O8": 2.23, "C6–O8": 1.29, "C6–C9": 1.51, "Cu1–N12": 2.17, "C9–N12": 1.48, "N12–C13": 1.48, "N12–C17": 1.48, "C21–C25": 1.52, "Cu1–O27": 2.13, "C25–O27": 1.43, "C25–C28": 1.54, "C28–N31": 1.47, "N31–C32": 1.46, "N31–C36": 1.46}, "bader_charge_e": -1.76, "bader_charges_e": {"Cu1": 0.13, "C2": 0.01, "C6": 0.72, "O8": -1.31, "C9": 0.3, "N12": -0.94, "C13": 0.28, "C17": 0.31, "C21": 0.01, "C25": 0.53, "O27": -1.33, "C28": 0.32, "N31": -0.94, "C32": 0.32, "C36": 0.33}, "work_function_eV": {"clean": 4.1, "with_it": 2.95}, "d_band_centre_of_the_bonded_atoms_when_clean_eV": -3.58, "largest_move_of_a_slab_atom_Å": 0.47, "wavenumbers_cm-1": "373i 34 48 53 65 75 80 88 105 114 124 127 146 153 161 168 186 194 200 204 244 250 254 268 284 295 322 331 346 361 390 423 442 449 454 473 480 532 553 579 717 810 827 853 859 900 926 931 944 991 1000 1009 1018 1030 1053 1080 1084 1085 1111 1115 1139 1152 1172 1185 1202 1227 1241 1262 1266 1287 1295 1324 1335 1345 1356 1372 1384 1388 1392 1401 1405 1416 1419 1425 1426 1426 1427 1435 1436 1441 1443 1446 1453 1454 2792 2806 2816 2830 2872 2874 2883 2909 2925 2930 2932 2933 2938 2964 2985 2986 2994 2997 3004 3009 3020 3033 3048", "structure_Å": "Cu1 0.00 0.00 1.53; C2 -3.18 -2.60 3.13; H3 -2.97 -3.36 3.88; H4 -3.60 -3.08 2.22; H5 -3.96 -1.90 3.50; C6 -1.96 -1.83 2.78; H7 -1.17 -3.50 1.78; O8 -1.99 -0.96 1.82; C9 -0.93 -1.56 3.85; H10 -0.84 -2.42 4.53; H11 -1.36 -0.71 4.42; N12 0.39 -1.14 3.34; C13 1.24 -2.33 3.14; H14 0.74 -3.05 2.49; H15 2.20 -2.03 2.68; H16 1.45 -2.81 4.12; C17 1.07 -0.24 4.28; H18 2.03 0.07 3.85; H19 0.46 0.66 4.46; H20 1.26 -0.75 5.25; C21 -0.86 3.96 3.36; H22 -1.34 4.59 2.60; H23 -1.12 4.34 4.36; H24 0.23 4.04 3.23; C25 -1.30 2.51 3.23; H26 -0.87 1.94 4.07; O27 -0.80 1.91 2.03; C28 -2.83 2.36 3.32; H29 -3.29 3.30 3.71; H30 -3.21 2.22 2.29; N31 -3.27 1.21 4.12; C32 -4.66 0.89 3.81; H33 -5.35 1.75 4.02; H34 -4.76 0.63 2.75; H35 -4.99 0.03 4.42; C36 -3.11 1.47 5.54; H37 -3.73 2.33 5.88; H38 -2.07 1.70 5.78; H39 -3.41 0.58 6.12; Cu(s) -0.51 0.22 -1.10; Cu(s) 1.65 0.92 -0.03; Al(s) 0.98 -1.49 -0.10; Al(s) -0.48 2.39 0.33; Al(s) -1.34 -4.29 0.24; Al(s) -2.71 -0.65 0.11"}}, "notes": ["Whatever has over nine atoms other than H is in a wider cell than the rest. Each energy is taken against its own cell's clean slab."], "doubts": ["Some of these results are doubtful; see the notes after them."], "notes_on_the_results": {"doubts": ["On PET-MAD the molecule broke as it landed in 12 of 112 tries, so it probably also has a faster way to split than this one."]}, "run_times": ["a search for a fragment's poses with the learned potential PET-MAD (177 atoms): 2,528 s on 16 vCPUs (AMD EPYC).", "a search for a step's saddles with the learned potential PET-MAD (177 atoms): 1,681 s on 16 vCPUs (Intel Xeon).", "rev-vdW-DF2 search for a saddle and its ends in our DFT code, with the learned potential PET-MAD choosing the steps (177 atoms): 3,471 s on 16 vCPUs (AMD EPYC).", "rev-vdW-DF2 relaxation of a slab in our DFT code (138 atoms): 83 s on 16 vCPUs (AMD EPYC).", "rev-vdW-DF2 single point on a slab in our DFT code, with a search for lower electronic states, 3 runs (138 to 177 atoms): 58 to 1,406 s each on 16 vCPUs (AMD EPYC, Intel Xeon).", "r²SCAN+rVV10 single point on a slab in our DFT code, with a search for lower electronic states, 2 runs (138 to 177 atoms): 311 to 877 s each on 16 vCPUs (AMD EPYC, Intel Xeon).", "optB88-vdW single point on a slab in our DFT code, with a search for lower electronic states, 2 runs (138 to 177 atoms): 171 to 238 s each on 16 vCPUs (Intel Xeon).", "RPBE single point on a slab in our DFT code, with a search for lower electronic states, 2 runs (138 to 177 atoms): 136 to 166 s each on 16 vCPUs (AMD EPYC, Intel Xeon).", "searches for saddles and their ends with a learned potential, and not DFT (177 atoms): 37 s on one shared H100.", "rev-vdW-DF2 force constants of an adsorbate by finite differences in our DFT code, 7 runs (177 atoms): 1,072 to 3,869 s each on 16 vCPUs (AMD EPYC, Intel Xeon)."]}